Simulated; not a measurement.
{"formula": "CdSiAs2", "space_group": "I-42d", "property": "point defect", "of": {"defect": "O on As's site"}, "method": {"name": "HSE06 supercell at one k-point, with the atoms held where r²SCAN left them after a search in PBEsol, and corrected for its size", "program": "VASP 6.6.1, with our DFT code for the band gap and the permittivities, and pydefect 0.10.1 for the correction", "known_error": "Twenty donors' levels were 0.13 eV from measured ones on average, but the eight deeper than 0.1 eV were 0.3 off and the worst 1.2."}, "notes": ["Charges from +1 to −3 were calculated, in a supercell of 48 atoms whose images lie 10.8 Å apart. There, at one mean-value k-point, away from Γ, VASP relaxed 18 defect structures with PBEsol, and then, with r²SCAN, the best at each charge that the defect held. A relaxation stops, often at its first step in the second functional, once it is predicted to gain under 4 meV more in the first or 8 meV in the second, and that gain is counted. One that runs out of steps may have up to 50 meV left. The size correction (after Kumagai and Oba) uses a static permittivity of 13.5 to 14.1 by axis.", "Only the nearest neighbours are listed, so longer bonds may be left out."], "caution": "Some of these results are doubtful; see the notes after them.", "structure": {"cell": {"a": 5.918, "c": 10.937}, "sites": [["Cd", "4a", 0, 0, 0], ["Si", "4b", 0, 0, 0.5], ["As", "8d", 0.2905, 0.25, 0.125]], "relaxed_in": "r²SCAN", "starting_structure": "a calculated one from the Materials Project"}, "values": {"host_band_gap_eV": 1.43}, "ground_state": {"method": "r²SCAN", "program": "our DFT code", "energy_above_hull_meV_per_atom": 0, "magnetic_order": "none"}, "notes_on_the_results": {"notes": ["VASP then ran HSE06 on four of the defect's structures and on the perfect cell, with the atoms held. Those are the states that were stable in r²SCAN or might become so, and the hybrid hasn't tested any other charge. The valence-band top is the perfect cell's highest level, moved by r²SCAN's step from its k-point to the true top, and the gap of 1.4 eV is HSE06's by our DFT code.", "As the Fermi level rises through the gap, the defect's charge seems to go from +1 to −1. (+1/−1) isn't settled: at a charge of 0, the search for a trapped electron found only one that has at most a quarter of its orbital on any one atom, and whose depth this method can't give. Whatever that state's energy, the charges +1 and −1 cross 1.10 eV above the valence-band top and 0.33 eV below the conduction-band bottom, so the donor level is at least that deep. The charge of −1 may not be stable at all, since the state at a charge of 0 may lie lower.", "Counting from the valence-band top, the study from r²SCAN's energies, in the same gap, has (+1/−1) at 0.98 eV.", "At a charge of +1, it has 2 Si at 1.70 Å, where As had 2 Si at 2.37 Å and 2 Cd at 2.65 Å, and lies 0.8 Å off the site. At a charge of −1, it has 2 Si at 1.66 to 1.70 Å, where As had 2 Si at 2.37 Å and 2 Cd at 2.65 Å, and lies 1.0 Å off the site, and one Si atom has moved 1.3 Å towards the defect's site.", "These further numbers aren't settled. By HSE06's own states, at +1, 0, −1 and −2, (+1/0) lies 0.02 eV inside the conduction band.", "The remaining notes are on the crystal's structure and ground state.", "At its size, the gap in r²SCAN is typically 20 to 40% too narrow, by our tests, and can be under half the real one."]}, "run_times": {"this_property": ["Our DFT code, r²SCAN single point (8 atoms, 75 k-points): 4 s on 4 vCPUs (AMD EPYC).", "Our DFT code, HSE06 single point with band energies (8 atoms, 75 k-points, bands at 4 k-points): 55 s on 16 vCPUs (Intel Xeon).", "Our DFT code, r²SCAN single point with band energies (8 atoms, 5×5×5 k-mesh, bands at 4 k-points): 9 s on 4 vCPUs (AMD EPYC).", "Our DFT code, r²SCAN DFPT Γ-point phonons, permittivity and Born charges with their ground state (8 atoms, 147 k-points, 147-point k-mesh for the density and further k-points of its own for the field's response): 3.1 min on 4 vCPUs (Intel Xeon 6975P-C).", "pydefect, finite-size charge corrections, 25 runs: 2 to 4 s each on 4 vCPUs (Intel Xeon), summing to 56 s.", "Its runs, timed or not, include those on the perfect crystal, and the semilocal search for the defect's structures."]}}